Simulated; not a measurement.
{"formula": "CaPtAl11", "space_group": "C2/m", "property": "electric field gradients and quadrupole couplings", "method": {"name": "r²SCAN", "program": "dft", "known_error": "These runs use's own PAW data, which differ from the ground state's."}, "notes": ["The gradients are for atoms at rest. Vzz is the tensor's principal value of largest size. A coupling is the size of eQVzz/h, for the isotope's tabulated quadrupole moment Q (Stone, IAEA, INDC(NDS)-0833, 2021). A site's number counts its element's sites in the structure's order.", "Spin–orbit coupling is left out, which can move the gradients at and beside Pt. In our tests it moved some heavy elements' by next to nothing, and Bi's in Bi₂Se₃ by over half.", "We haven't compared a gradient at Pt with measurement, so the known error doesn't cover it."], "caution": "Some of these results are doubtful; see the notes after them.", "values": {"sites": {"Ca": {"Vzz_1e21_V_per_m2": -0.83, "asymmetry": 0.87, "isotope": "43Ca", "quadrupole_coupling_size_MHz": 0.824, "highest_NQR_line_MHz": 0.162}, "Pt": {"Vzz_1e21_V_per_m2": 2.78, "asymmetry": 0.7, "Vzz_axis": "at 60° to its shortest bond (to Al)"}, "Al1": {"Vzz_1e21_V_per_m2": 1.25, "asymmetry": 0.95, "isotope": "27Al", "quadrupole_coupling_size_MHz": 4.45, "highest_NQR_line_MHz": 1.19}, "Al2": {"Vzz_1e21_V_per_m2": 0.94, "asymmetry": 0.93, "isotope": "27Al", "quadrupole_coupling_size_MHz": 3.34, "highest_NQR_line_MHz": 0.895}, "Al3": {"Vzz_1e21_V_per_m2": 1.74, "asymmetry": 0.3, "isotope": "27Al", "quadrupole_coupling_size_MHz": 6.17, "highest_NQR_line_MHz": 1.82}, "Al4": {"Vzz_1e21_V_per_m2": 1.09, "asymmetry": 0.79, "isotope": "27Al", "quadrupole_coupling_size_MHz": 3.85, "highest_NQR_line_MHz": 1.05}}}, "structure": {"cell": {"a": 5.202, "b": 12.762, "c": 7.155, "beta": 110.27}, "sites": [["Ca", "2a", 0, 0, 0], ["Pt", "2d", 0, 0.5, 0.5], ["Al", "2c", 0, 0, 0.5], ["Al", "4e", 0.25, 0.25, 0], ["Al", "8j", 0.1095, 0.3905, 0.2253], ["Al", "8j", 0.1727, 0.1767, 0.3555]], "relaxed_in": "r²SCAN", "starting_structure": "a calculated one from the Alexandria database"}, "ground_state": {"method": "r²SCAN", "program": "dft", "energy_above_hull_meV_per_atom": 88, "magnetic_order": "none"}, "notes_on_the_results": {"notes": ["At Pt, a coarser mesh of k-points changes the gradient by 15%.", "By Löwdin's projections in the DFT code, Pt's d orbitals hold 9.00 electrons, and dxy + dx²−y² − (dxz + dyz)/2 − dz² is −0.08, with z along the axis of Vzz. These counts move charge from anions to cations, so they compare only between sites with like neighbours, and to about 0.03 electron. A positive imbalance makes Vzz more positive, but uneven p orbitals, which aren't counted, often outweigh it.", "The gradient at Pt is what is left of large parts that cancel.", "At Ca, Al1, Al2, Al3 and Al4, a coarser mesh of k-points may change the gradient by up to a quarter, or by 0.04 × 10²¹ V/m² where it is small.", "Where the asymmetry is near 1, Vzz's sign and axis say little."]}, "run_times": {"this_property": ["r²SCAN single point with electric field gradients (13 atoms, 900 k-points): 71 s on 4 vCPUs (Intel Xeon).", "r²SCAN single point with electric field gradients on a coarser k-mesh as a check (13 atoms, 384 k-points): 48 s on 4 vCPUs (Intel Xeon).", "r²SCAN single point (13 atoms, 450 k-points): 9 s on 16 vCPUs (AMD EPYC).", "Together these used 10 vCPU-minutes."]}}